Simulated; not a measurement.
{"formula": "La3RhO6", "space_group": "R-3", "property": "infrared spectrum", "method": {"name": "r²SCAN, from the harmonic vibrations at Γ and the Born charges", "program": "dft", "known_error": "In our tests of r²SCAN on 200 measured infrared and Raman lines of 41 crystals, half of the frequencies were within 1.6% and nine in ten within 7%, soft ones worst, but no intensity was compared with a measurement."}, "notes": ["By symmetry, the optical modes are 9Ag + 9Eg, seen in Raman spectra alone; and 10Au + 10Eu, seen in infrared spectra alone.", "Only a few kinds of bond are examined in naming a mode's motion, so it may also stretch others.", "The lines are at their harmonic, transverse frequencies. Stability away from Γ wasn't calculated. Intensities are areas, averaged over directions and for a mole of the formula as it's written. A relative one has the largest as 100, and is null where symmetry forbids the line. Brackets give the direction of the field that is absorbed. Only the main shares of the kinetic energy are given.", "The remaining notes are on the crystal's structure and ground state.", "In our tests on compounds of Rh, Ir, Pd, Pt or Au with oxygen or a halogen, the gap in r²SCAN was typically 30 to 50% narrower than HSE06's, which may itself be too wide."], "caution": "Some of these results are doubtful; see the notes after them.", "values": {"infrared_active_lines": 20, "strongest_line_cm-1": 339, "its_intensity_km_per_mol": 2097, "total_intensity_km_per_mol": 8430, "highest_polar_longitudinal_frequency_cm-1": 576, "lines": [{"frequency_cm-1": 89, "symmetry": "Au (∥ c)", "relative_intensity": 0, "raman_active": false, "kinetic_energy": "La 82%"}, {"frequency_cm-1": 91, "symmetry": "Ag", "relative_intensity": null, "raman_active": true, "kinetic_energy": "La 96%"}, {"frequency_cm-1": 94, "symmetry": "Eu (⊥ c)", "relative_intensity": 0, "raman_active": false, "kinetic_energy": "La 91%"}, {"frequency_cm-1": 113, "symmetry": "Eg", "relative_intensity": null, "raman_active": true, "kinetic_energy": "La 95%"}, {"frequency_cm-1": 116, "symmetry": "Ag", "relative_intensity": null, "raman_active": true, "kinetic_energy": "La 96%"}, {"frequency_cm-1": 131, "symmetry": "Au (∥ c)", "relative_intensity": 8, "raman_active": false, "kinetic_energy": "Rh 41%, La 39%, O 20%", "motion": "shifts RhO₆ groups"}, {"frequency_cm-1": 137, "symmetry": "Eu (⊥ c)", "relative_intensity": 2, "raman_active": false, "kinetic_energy": "La 62%, Rh 27%"}, {"frequency_cm-1": 147, "symmetry": "Eg", "relative_intensity": null, "raman_active": true, "kinetic_energy": "La 88%"}, {"frequency_cm-1": 173, "symmetry": "Au (∥ c)", "relative_intensity": 17, "raman_active": false, "kinetic_energy": "Rh 70%, La 18%", "motion": "shifts RhO₆ groups"}, {"frequency_cm-1": 181, "symmetry": "Eu (⊥ c)", "relative_intensity": 26, "raman_active": false, "kinetic_energy": "Rh 55%, O 23%, La 21%", "motion": "shifts RhO₆ groups"}, {"frequency_cm-1": 181, "symmetry": "Ag", "relative_intensity": null, "raman_active": true, "kinetic_energy": "La 92%"}, {"frequency_cm-1": 188, "symmetry": "Eg", "relative_intensity": null, "raman_active": true, "kinetic_energy": "La 79%, O 21%"}, {"frequency_cm-1": 192, "symmetry": "Au (∥ c)", "relative_intensity": 3, "raman_active": false, "kinetic_energy": "La 83%"}, {"frequency_cm-1": 199, "symmetry": "Eu (⊥ c)", "relative_intensity": 28, "raman_active": false, "kinetic_energy": "La 43%, Rh 40%, O 17%"}, {"frequency_cm-1": 226, "symmetry": "Eg", "relative_intensity": null, "raman_active": true, "kinetic_energy": "O 69%, La 31%", "motion": "turns RhO₆ groups"}, {"frequency_cm-1": 259, "symmetry": "Ag", "relative_intensity": null, "raman_active": true, "kinetic_energy": "O 98%", "motion": "turns RhO₆ groups"}, {"frequency_cm-1": 271, "symmetry": "Au (∥ c)", "relative_intensity": 0, "raman_active": false, "kinetic_energy": "O 97%", "motion": "bends RhO₆ groups"}, {"frequency_cm-1": 275, "symmetry": "Eu (⊥ c)", "relative_intensity": 17, "raman_active": false, "kinetic_energy": "O 89%", "motion": "bends RhO₆ groups"}, {"frequency_cm-1": 281, "symmetry": "Eg", "relative_intensity": null, "raman_active": true, "kinetic_energy": "O 98%", "motion": "turns RhO₆ groups"}, {"frequency_cm-1": 291, "symmetry": "Au (∥ c)", "relative_intensity": 10, "raman_active": false, "kinetic_energy": "O 84%", "motion": "bends RhO₆ groups"}, {"frequency_cm-1": 305, "symmetry": "Ag", "relative_intensity": null, "raman_active": true, "kinetic_energy": "O 94%", "motion": "bends RhO₆ groups"}, {"frequency_cm-1": 309, "symmetry": "Ag", "relative_intensity": null, "raman_active": true, "kinetic_energy": "O 98%", "motion": "bends RhO₆ groups"}, {"frequency_cm-1": 322, "symmetry": "Eu (⊥ c)", "relative_intensity": 2, "raman_active": false, "kinetic_energy": "O 91%", "motion": "bends RhO₆ groups"}, {"frequency_cm-1": 339, "symmetry": "Eu (⊥ c)", "relative_intensity": 100, "raman_active": false, "kinetic_energy": "O 74%, Rh 24%"}, {"frequency_cm-1": 346, "symmetry": "Eg", "relative_intensity": null, "raman_active": true, "kinetic_energy": "O 97%", "motion": "bends RhO₆ groups"}, {"frequency_cm-1": 349, "symmetry": "Au (∥ c)", "relative_intensity": 44, "raman_active": false, "kinetic_energy": "O 85%", "motion": "bends RhO₆ groups"}, {"frequency_cm-1": 352, "symmetry": "Ag", "relative_intensity": null, "raman_active": true, "kinetic_energy": "O 97%", "motion": "turns RhO₆ groups"}, {"frequency_cm-1": 403, "symmetry": "Eu (⊥ c)", "relative_intensity": 16, "raman_active": false, "kinetic_energy": "O 96%", "motion": "bends RhO₆ groups"}, {"frequency_cm-1": 425, "symmetry": "Au (∥ c)", "relative_intensity": 0, "raman_active": false, "kinetic_energy": "O 81%, Rh 19%", "motion": "stretches Rh–O antisymmetrically"}, {"frequency_cm-1": 431, "symmetry": "Eu (⊥ c)", "relative_intensity": 83, "raman_active": false, "kinetic_energy": "O 79%, Rh 20%", "motion": "stretches Rh–O antisymmetrically"}, {"frequency_cm-1": 436, "symmetry": "Eg", "relative_intensity": null, "raman_active": true, "kinetic_energy": "O 98%", "motion": "bends RhO₆ groups"}, {"frequency_cm-1": 444, "symmetry": "Au (∥ c)", "relative_intensity": 10, "raman_active": false, "kinetic_energy": "O 98%", "motion": "bends RhO₆ groups"}, {"frequency_cm-1": 473, "symmetry": "Eg", "relative_intensity": null, "raman_active": true, "kinetic_energy": "O 99%", "motion": "stretches Rh–O antisymmetrically"}, {"frequency_cm-1": 476, "symmetry": "Au (∥ c)", "relative_intensity": 24, "raman_active": false, "kinetic_energy": "O 94%", "motion": "stretches La–O"}, {"frequency_cm-1": 511, "symmetry": "Eu (⊥ c)", "relative_intensity": 12, "raman_active": false, "kinetic_energy": "O 96%", "motion": "bends RhO₆ groups"}, {"frequency_cm-1": 531, "symmetry": "Eg", "relative_intensity": null, "raman_active": true, "kinetic_energy": "O 100%", "motion": "stretches Rh–O antisymmetrically"}, {"frequency_cm-1": 539, "symmetry": "Ag", "relative_intensity": null, "raman_active": true, "kinetic_energy": "O 99%", "motion": "stretches Rh–O symmetrically"}, {"frequency_cm-1": 543, "symmetry": "Ag", "relative_intensity": null, "raman_active": true, "kinetic_energy": "O 99%", "motion": "stretches Rh–O symmetrically"}]}, "structure": {"cell": {"a": 10.173, "c": 10.376}, "sites": [["La", "18f", 0.0477, 0.2686, 0.1805], ["Rh", "3a", 0, 0, 0], ["Rh", "3b", 0, 0, 0.5], ["O", "18f", 0.0308, 0.194, 0.904], ["O", "18f", 0.0394, 0.1989, 0.3992]], "relaxed_in": "r²SCAN", "starting_structure": "a calculated one from the Alexandria database"}, "ground_state": {"method": "r²SCAN", "program": "dft", "energy_above_hull_meV_per_atom": 61, "magnetic_order": "none"}, "notes_on_the_results": {"notes": ["The second strongest line, at 431 cm⁻¹, is 83% as strong as the strongest, so a small error could make them change places.", "The Born charges, as means over directions and each element's atoms, are 4.25 for La, 2.01 for Rh and −2.46 for O. A line's dipole needn't follow from the mean Born charges, since their principal values run from 0.66 to 3.17 for Rh and from −3.34 to −1.52 for O."]}, "run_times": {"this_property": ["r²SCAN DFPT Γ-point phonons, permittivity and Born charges with their ground state (20 atoms, 54 k-points, further k-points of its own for the field's response): 58 s on 16 vCPUs (Intel Xeon)."]}}